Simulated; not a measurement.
{"formula": "C12H24N6O6S4", "space_group": "P-1", "property": "refractive index and optical absorption", "method": {"name": "r²SCAN+rVV10 by independent particles, moved to HSE06's gap, without excitons, local fields, phonons or spin–orbit coupling", "program": "dft", "known_error": "In our tests on three crystals of molecules or rare-gas atoms the refractive index was 6 to 9% too high, partly because their relaxed cells are denser than the measured ones."}, "notes": ["Local fields, which are strong in a molecule or a molecular ion, would lower the index most along its bonds, and can halve the birefringence, though they hardly changed a carbonate's.", "The onsets rest on HSE06's gap, which is too narrow in such crystals, and leave out excitons, which lower a real edge and so take back much of that error, or reverse it. In our two tests, that gap lay 0.3 and 0.4 eV above the measured edge of absorption.", "Coordinates of k are in the reciprocal axes of the conventional cell.", "The remaining notes are on the crystal's structure and ground state.", "In a crystal of molecules, the gap in r²SCAN+rVV10 was typically 35 to 45% narrower than by G₀W₀ in our tests."], "structure": {"cell": {"a": 7.217, "b": 7.521, "c": 10.811, "alpha": 96.49, "beta": 99.51, "gamma": 118.31}, "sites": [["C", "2i", 0.0163, 0.4674, 0.1645], ["C", "2i", 0.0463, 0.5678, 0.0603], ["C", "2i", 0.0983, 0.7425, 0.8782], ["C", "2i", 0.3476, 0.2627, 0.8593], ["C", "2i", 0.405, 0.1526, 0.3658], ["C", "2i", 0.4789, 0.4897, 0.9272], ["H", "2i", 0.0746, 0.5435, 0.2648], ["H", "2i", 0.1433, 0.8559, 0.8196], ["H", "2i", 0.138, 0.1781, 0.3668], ["H", "2i", 0.1493, 0.8795, 0.3783], ["H", "2i", 0.1894, 0.1864, 0.8822], ["H", "2i", 0.3041, 0.8292, 0.6322], ["H", "2i", 0.3091, 0.5991, 0.6409], ["H", "2i", 0.3691, 0.4051, 0.3592], ["H", "2i", 0.3665, 0.4362, 0.1001], ["H", "2i", 0.3877, 0.8746, 0.3734], ["H", "2i", 0.3904, 0.5686, 0.8973], ["H", "2i", 0.4351, 0.1821, 0.8867], ["O", "2i", 0.1645, 0.3164, 0.648], ["O", "2i", 0.1662, 0.9924, 0.6424], ["O", "2i", 0.502, 0.3113, 0.656], ["N", "2i", 0.2935, 0.2513, 0.3583], ["N", "2i", 0.3057, 0.9534, 0.3713], ["N", "2i", 0.3857, 0.7501, 0.6345], ["S", "2i", 0.1712, 0.8214, 0.0439], ["S", "2i", 0.2914, 0.2187, 0.6888]], "relaxed_in": "r²SCAN+rVV10", "starting_structure": "a measured one from the Crystallography Open Database"}, "values": {"refractive_index_at_long_wavelengths": 1.71, "electronic_permittivity": 2.91, "refractive_index_at_589_nm": 1.74, "refractive_index_at_589_nm_by_polarisation": {"along a": 1.65, "nearly perpendicular to the ab plane": 1.71, "at 29° from b": 1.86}, "birefringence_at_long_wavelengths": 0.183, "birefringence_at_589_nm": 0.216, "abbe_number": 28, "onset_of_direct_absorption_at_1_per_μm_eV": 4.4, "onset_above_band_gap_eV": 0.0, "onset_of_direct_absorption_at_10_per_μm_eV": 4.41, "direct_absorption_at_589_nm_per_μm": 0, "efficiency_of_an_ideal_solar_cell_0.5_μm_thick_by_direct_absorption_percent": 0.0}, "ground_state": {"method": "r²SCAN+rVV10", "program": "dft", "energy_above_hull_meV_per_atom": 119, "magnetic_order": "none"}, "notes_on_the_results": {"notes": ["Every transition is moved up by 0.73 eV, which makes the least direct gap 4.40 eV, as in HSE06. That is also its band gap.", "The transition across r²SCAN+rVV10's least direct gap, at the zone-boundary point k = (0, 0.5, −0.5), is allowed: its Kane energy 2|p|²/m is 1.65 eV, as a mean over polarisations.", "Some polarisation reaches 1 per μm at 4.40 eV, and each has done so by 5.58 eV. But they don't all reach it at once until 6.11 eV.", "Up to 11 eV, the mean ε₂, smoothed by 0.1 eV, has 6 peaks, of which the lowest in energy and the most prominent are 2.9 at 4.6 eV, 2.2 at 5.1 eV, 3.3 at 7.5 eV and 2.4 at 8.7 eV."]}, "run_times": {"this_property": ["HSE06 single point with band energies (52 atoms, 18 k-points, bands at 6 k-points): 65 s on 16 vCPUs (Intel Xeon).", "r²SCAN+rVV10 single point with independent-particle optics (52 atoms, 40 k-points, 204 bands, k·p interpolation between the k-points): 51 s on 16 vCPUs (AMD EPYC).", "r²SCAN+rVV10 single point with independent-particle optics (52 atoms, 40 k-points, 1 k-point for the optics, 78 empty bands): 22 s on 16 vCPUs (AMD EPYC).", "Together these used 37 vCPU-minutes."]}}